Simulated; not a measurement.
{"formula": "La6ZnAl3", "space_group": "P2_1/m", "property": "orbital make-up of the electronic states", "method": {"name": "r²SCAN, with Löwdin's projections of the states", "program": "our DFT code", "known_error": "In our tests on 61 crystals, our DFT code and VASP agreed within 0.05 eV on a centre and 1 point on a share nine times in ten, but another choice of orbitals often changes a share by 10 to 60% of itself, and typically moves a centre by 0.1 eV, or by 0.3 for an early metal's d and 0.7 for a metal's p."}, "notes": ["Our DFT code projects the states on free atoms' orbitals, made orthogonal by Löwdin's method, and our own script averages over energy, so counts and shares are approximate.", "A shell's centre is the mean energy of the middle 80% of its filled states, over all its element's atoms, and its marks are the means around their 10% and 90% points. Its count includes its share of the bonds, so a formally empty shell has one too.", "In our tests against measurement (in arXiv:1505.05245 and arXiv:2007.11150), r²SCAN put the d states of Zn and Cd 1.6 to 3.2 eV too high.", "Energies are from the Fermi level, and states are counted down to −12 eV, or −17 for La 5d, Zn 3d and Al 3p. A shell may have gaps between its marks, so its centre is a mean and needn't be a level. Weight in a distant band can pull a mark far out, and the centre too.", "Densities of states are of both spins, and are converged to about 5%, except beside narrow peaks and in dips. Those at the Fermi level are averaged over about 0.1 eV, so beside a steep edge they take in its tail.", "The rest of the states lies in shells that aren't named, such as most elements' outer s, or in no orbital, as between the atoms. Most metals' empty p shells aren't projected on, so their neighbours' counts and shares take in part of that weight.", "The d shell of La is wide enough to take in part of the neighbours' states, so its weight in the filled states and at the Fermi level can be too high.", "The f shell of La is empty in the free atom, so its count is mixed in from other states, and its weight in the filled states and at the Fermi level depends much on the projection."], "structure": {"cell": {"a": 9.587, "b": 5.275, "c": 11.903, "beta": 107.25}, "sites": [["La", "2e", 0.0351, 0.25, 0.4187], ["La", "2e", 0.2458, 0.25, 0.0015], ["La", "2e", 0.3766, 0.25, 0.3569], ["La", "2e", 0.4036, 0.25, 0.6258], ["La", "2e", 0.6567, 0.25, 0.19], ["La", "2e", 0.8404, 0.25, 0.8309], ["Zn", "2e", 0.5379, 0.25, 0.9047], ["Al", "2e", 0.1187, 0.25, 0.7233], ["Al", "2e", 0.7305, 0.25, 0.529], ["Al", "2e", 0.9641, 0.25, 0.129]], "relaxed_in": "r²SCAN", "starting_structure": "a calculated one from the Alexandria database"}, "values": {"filled_shells": {"La 5d": {"electrons_per_atom": 2.4, "centre_eV": -1.48, "lower_mark_eV": -4.4, "upper_mark_eV": -0.3}, "La 4f": {"electrons_per_atom": 0.1, "centre_eV": -0.9, "lower_mark_eV": -2.9, "upper_mark_eV": -0.2}, "Zn 3d": {"electrons_per_atom": 9.9, "centre_eV": -7.1, "lower_mark_eV": -7.1, "upper_mark_eV": -7.0}, "Al 3p": {"electrons_per_atom": 1.9, "centre_eV": -1.47, "lower_mark_eV": -3.1, "upper_mark_eV": -0.5}}, "states_at_the_fermi_level_per_eV_per_atom": 0.79, "mean_states_per_eV_per_atom_in_ranges_from_the_fermi_level": {"−1.5 to 0 eV": 0.9, "−0.3 to 0 eV": 0.74, "0 to 0.3 eV": 0.8, "0 to 1.5 eV": 1.15}, "shares_at_the_fermi_level_percent": {"La 5d": 70, "Al 3p": 13, "La 4f": 8, "the rest": 10}, "states_at_the_fermi_level_per_eV_per_atom_of_its_element": {"La 5d": 0.92, "La 4f": 0.1, "Zn 3d": 0.016, "Al 3p": 0.34}}, "ground_state": {"method": "r²SCAN", "program": "our DFT code", "energy_above_hull_meV_per_atom": 48, "magnetic_order": "none"}, "notes_on_the_results": {"notes": ["Within 1.5 eV of the Fermi level the density of states, per eV and atom and averaged over about 0.1 eV, is highest (1.93) at the upper end of that range. Within 1.5 eV of the Fermi level it is lowest (0.71) at +0.25 eV."]}, "run_times": {"this_property": ["Our DFT code, r²SCAN single point with density of states (20 atoms, 84 k-points, 546-point k-mesh for the density of states): 2.1 min on 16 vCPUs (AMD EPYC)."]}}